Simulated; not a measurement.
{"formula": "Ca2MnCrO6", "space_group": "P-1", "property": "infrared spectrum", "method": {"name": "r²SCAN+U (U = 1.7 eV on Mn and 1 eV on Cr), from the harmonic vibrations at Γ and the Born charges, with those charges from Berry phases, and with the electronic permittivity in HSE06", "program": "dft", "known_error": "In our tests of r²SCAN on 200 measured infrared and Raman lines of 41 crystals, half of the frequencies were within 1.6% and nine in ten within 7%, soft ones worst, but no intensity was compared with a measurement; none of those tests was on a magnet."}, "notes": ["In our tests HSE06's electronic permittivity was 5% below the measured one in MnO, and 7 to 25% below PBEsol+U's in four oxides.", "By symmetry, the optical modes are 24Ag, seen in Raman spectra alone; and 33Au, seen in infrared spectra alone.", "Only a few kinds of bond are examined in naming a mode's motion, so it may also stretch others.", "The lines are at their harmonic, transverse frequencies. Stability away from Γ wasn't calculated. Intensities are areas, averaged over directions and for a mole of the formula as it's written. A relative one has the largest as 100, and is null where symmetry forbids the line. Only the main shares of the kinetic energy are given.", "The remaining notes are on the crystal's structure and ground state.", "In our tests on oxides, the gap in r²SCAN with a U missed measured ones by 0.5 eV on average, and was about as often too wide as too narrow.", "r²SCAN+U can choose the wrong magnetic order, or give one to a crystal that really has none.", "With a U, an order of the d orbitals can distort a crystal far more than it really does."], "caution": "Some of these results are doubtful; see the notes after them.", "values": {"infrared_active_lines": 33, "strongest_line_cm-1": 272, "its_intensity_km_per_mol": 2613, "total_intensity_km_per_mol": 18930, "highest_polar_longitudinal_frequency_cm-1": 804, "lines": [{"frequency_cm-1": 142, "symmetry": "Au", "relative_intensity": 11, "raman_active": false, "kinetic_energy": "Ca 43%, Cr 25%, Mn 16%"}, {"frequency_cm-1": 153, "symmetry": "Au", "relative_intensity": 23, "raman_active": false, "kinetic_energy": "Cr 35%, Ca 32%, O 17%"}, {"frequency_cm-1": 161, "symmetry": "Ag", "relative_intensity": null, "raman_active": true, "kinetic_energy": "Ca 63%, O 37%"}, {"frequency_cm-1": 164, "symmetry": "Au", "relative_intensity": 8, "raman_active": false, "kinetic_energy": "Ca 71%"}, {"frequency_cm-1": 168, "symmetry": "Ag", "relative_intensity": null, "raman_active": true, "kinetic_energy": "O 70%, Ca 30%"}, {"frequency_cm-1": 175, "symmetry": "Au", "relative_intensity": 9, "raman_active": false, "kinetic_energy": "Ca 35%, Cr 27%, Mn 23%"}, {"frequency_cm-1": 182, "symmetry": "Ag", "relative_intensity": null, "raman_active": true, "kinetic_energy": "Ca 81%, O 19%"}, {"frequency_cm-1": 192, "symmetry": "Ag", "relative_intensity": null, "raman_active": true, "kinetic_energy": "O 83%, Ca 17%"}, {"frequency_cm-1": 195, "symmetry": "Au", "relative_intensity": 9, "raman_active": false, "kinetic_energy": "Ca 44%, Mn 23%, Cr 22%"}, {"frequency_cm-1": 201, "symmetry": "Au", "relative_intensity": 56, "raman_active": false, "kinetic_energy": "Cr 42%, Mn 25%, O 21%"}, {"frequency_cm-1": 203, "symmetry": "Ag", "relative_intensity": null, "raman_active": true, "kinetic_energy": "O 78%, Ca 22%"}, {"frequency_cm-1": 212, "symmetry": "Au", "relative_intensity": 11, "raman_active": false, "kinetic_energy": "Ca 37%, Cr 31%, O 28%"}, {"frequency_cm-1": 227, "symmetry": "Ag", "relative_intensity": null, "raman_active": true, "kinetic_energy": "Ca 94%"}, {"frequency_cm-1": 229, "symmetry": "Ag", "relative_intensity": null, "raman_active": true, "kinetic_energy": "Ca 74%, O 26%"}, {"frequency_cm-1": 235, "symmetry": "Au", "relative_intensity": 16, "raman_active": false, "kinetic_energy": "Ca 40%, O 30%, Mn 17%"}, {"frequency_cm-1": 236, "symmetry": "Au", "relative_intensity": 17, "raman_active": false, "kinetic_energy": "Ca 38%, O 30%, Mn 18%"}, {"frequency_cm-1": 241, "symmetry": "Au", "relative_intensity": 18, "raman_active": false, "kinetic_energy": "Ca 56%, O 28%"}, {"frequency_cm-1": 246, "symmetry": "Ag", "relative_intensity": null, "raman_active": true, "kinetic_energy": "Ca 93%"}, {"frequency_cm-1": 256, "symmetry": "Ag", "relative_intensity": null, "raman_active": true, "kinetic_energy": "Ca 76%, O 24%"}, {"frequency_cm-1": 272, "symmetry": "Au", "relative_intensity": 100, "raman_active": false, "kinetic_energy": "O 56%, Mn 22%"}, {"frequency_cm-1": 287, "symmetry": "Au", "relative_intensity": 9, "raman_active": false, "kinetic_energy": "O 55%, Cr 21%, Mn 19%"}, {"frequency_cm-1": 292, "symmetry": "Au", "relative_intensity": 35, "raman_active": false, "kinetic_energy": "O 77%"}, {"frequency_cm-1": 297, "symmetry": "Ag", "relative_intensity": null, "raman_active": true, "kinetic_energy": "O 86%"}, {"frequency_cm-1": 307, "symmetry": "Au", "relative_intensity": 97, "raman_active": false, "kinetic_energy": "Mn 45%, O 45%"}, {"frequency_cm-1": 316, "symmetry": "Au", "relative_intensity": 3, "raman_active": false, "kinetic_energy": "O 74%"}, {"frequency_cm-1": 337, "symmetry": "Au", "relative_intensity": 10, "raman_active": false, "kinetic_energy": "O 64%"}, {"frequency_cm-1": 340, "symmetry": "Ag", "relative_intensity": null, "raman_active": true, "kinetic_energy": "O 94%"}, {"frequency_cm-1": 346, "symmetry": "Ag", "relative_intensity": null, "raman_active": true, "kinetic_energy": "O 91%"}, {"frequency_cm-1": 349, "symmetry": "Au", "relative_intensity": 50, "raman_active": false, "kinetic_energy": "O 75%"}, {"frequency_cm-1": 355, "symmetry": "Au", "relative_intensity": 33, "raman_active": false, "kinetic_energy": "O 59%, Cr 18%, Mn 16%"}, {"frequency_cm-1": 367, "symmetry": "Ag", "relative_intensity": null, "raman_active": true, "kinetic_energy": "O 95%"}, {"frequency_cm-1": 370, "symmetry": "Au", "relative_intensity": 16, "raman_active": false, "kinetic_energy": "O 51%, Cr 24%, Mn 20%"}, {"frequency_cm-1": 372, "symmetry": "Ag", "relative_intensity": null, "raman_active": true, "kinetic_energy": "O 92%"}, {"frequency_cm-1": 376, "symmetry": "Au", "relative_intensity": 6, "raman_active": false, "kinetic_energy": "O 51%, Ca 20%, Cr 17%"}, {"frequency_cm-1": 410, "symmetry": "Au", "relative_intensity": 7, "raman_active": false, "kinetic_energy": "O 58%, Mn 27%"}, {"frequency_cm-1": 414, "symmetry": "Au", "relative_intensity": 6, "raman_active": false, "kinetic_energy": "Mn 42%, Cr 36%, O 19%"}, {"frequency_cm-1": 418, "symmetry": "Au", "relative_intensity": 11, "raman_active": false, "kinetic_energy": "Mn 43%, Cr 30%, O 26%"}, {"frequency_cm-1": 433, "symmetry": "Au", "relative_intensity": 12, "raman_active": false, "kinetic_energy": "O 55%, Mn 22%, Cr 20%"}, {"frequency_cm-1": 460, "symmetry": "Ag", "relative_intensity": null, "raman_active": true, "kinetic_energy": "O 99%"}, {"frequency_cm-1": 464, "symmetry": "Au", "relative_intensity": 9, "raman_active": false, "kinetic_energy": "O 45%, Mn 27%, Cr 21%"}, {"frequency_cm-1": 465, "symmetry": "Ag", "relative_intensity": null, "raman_active": true, "kinetic_energy": "O 100%"}, {"frequency_cm-1": 473, "symmetry": "Au", "relative_intensity": 2, "raman_active": false, "kinetic_energy": "O 50%, Mn 24%, Cr 21%"}, {"frequency_cm-1": 476, "symmetry": "Ag", "relative_intensity": null, "raman_active": true, "kinetic_energy": "O 100%"}, {"frequency_cm-1": 491, "symmetry": "Au", "relative_intensity": 1, "raman_active": false, "kinetic_energy": "O 92%", "motion": "stretches Mn–O and Cr–O"}, {"frequency_cm-1": 500, "symmetry": "Ag", "relative_intensity": null, "raman_active": true, "kinetic_energy": "O 99%"}, {"frequency_cm-1": 502, "symmetry": "Ag", "relative_intensity": null, "raman_active": true, "kinetic_energy": "O 99%"}, {"frequency_cm-1": 503, "symmetry": "Au", "relative_intensity": 3, "raman_active": false, "kinetic_energy": "O 94%", "motion": "stretches Mn–O and Cr–O"}, {"frequency_cm-1": 526, "symmetry": "Au", "relative_intensity": 3, "raman_active": false, "kinetic_energy": "O 95%", "motion": "stretches Cr–O and Mn–O"}, {"frequency_cm-1": 540, "symmetry": "Au", "relative_intensity": 16, "raman_active": false, "kinetic_energy": "O 67%, Cr 17%, Mn 15%"}, {"frequency_cm-1": 541, "symmetry": "Ag", "relative_intensity": null, "raman_active": true, "kinetic_energy": "O 98%", "motion": "stretches Cr–O and Mn–O"}, {"frequency_cm-1": 544, "symmetry": "Au", "relative_intensity": 25, "raman_active": false, "kinetic_energy": "O 86%"}, {"frequency_cm-1": 554, "symmetry": "Au", "relative_intensity": 55, "raman_active": false, "kinetic_energy": "O 99%", "motion": "stretches Mn–O and Cr–O"}, {"frequency_cm-1": 561, "symmetry": "Au", "relative_intensity": 37, "raman_active": false, "kinetic_energy": "O 95%", "motion": "stretches Mn–O and Cr–O"}, {"frequency_cm-1": 589, "symmetry": "Ag", "relative_intensity": null, "raman_active": true, "kinetic_energy": "O 100%", "motion": "stretches Cr–O and Mn–O"}, {"frequency_cm-1": 690, "symmetry": "Ag", "relative_intensity": null, "raman_active": true, "kinetic_energy": "O 99%", "motion": "stretches Cr–O and Mn–O"}, {"frequency_cm-1": 715, "symmetry": "Ag", "relative_intensity": null, "raman_active": true, "kinetic_energy": "O 100%", "motion": "stretches Mn–O and Cr–O"}, {"frequency_cm-1": 757, "symmetry": "Ag", "relative_intensity": null, "raman_active": true, "kinetic_energy": "O 100%", "motion": "stretches Mn–O"}]}, "structure": {"cell": {"a": 5.269, "b": 5.326, "c": 7.411, "alpha": 90.12, "beta": 90.13, "gamma": 90.14}, "sites": [["Ca", "2i", 0.0062, 0.5397, 0.2511], ["Ca", "2i", 0.4907, 0.0389, 0.2518], ["Mn", "1a", 0, 0, 0], ["Mn", "1b", 0, 0, 0.5], ["Cr", "1e", 0.5, 0.5, 0], ["Cr", "1h", 0.5, 0.5, 0.5], ["O", "2i", 0.0734, 0.0167, 0.7504], ["O", "2i", 0.2074, 0.2866, 0.0406], ["O", "2i", 0.2115, 0.2887, 0.4654], ["O", "2i", 0.284, 0.7916, 0.464], ["O", "2i", 0.2921, 0.7889, 0.034], ["O", "2i", 0.4362, 0.5109, 0.7495]], "relaxed_in": "r²SCAN+U (U = 1.7 eV on Mn and 1 eV on Cr)", "starting_structure": "a calculated one from the Open Quantum Materials Database"}, "ground_state": {"method": "r²SCAN+U", "program": "dft", "energy_above_hull_meV_per_atom": 35, "magnetic_order": "ferrimagnetic"}, "notes_on_the_results": {"notes": ["The second strongest line, at 307 cm⁻¹, is 97% as strong as the strongest, so a small error could make them change places.", "The Born charges, as means over directions and each element's atoms, are 2.42 for Ca, 5.96 for Mn, 6.99 for Cr and −2.97 for O. A line's dipole needn't follow from the mean Born charges, since their principal values run from 5.30 to 8.23 for Cr and from −6.09 to −1.52 for O.", "The remaining notes are on the crystal's structure and ground state.", "The crystal's structure is within 0.1 Å of space group P2_1/m.", "The crystal's relaxation began in space group P2_1/m with 20 atoms in the primitive cell, and didn't keep that symmetry.", "In rougher runs, whose k-points may differ, another magnetic order lies only 0.8 meV per Mn or Cr atom above the one that is given, and has a gap in r²SCAN+U that is about 0.4 eV wider."]}, "run_times": {"this_property": ["r²SCAN+U finite-difference Γ-point phonons with their ground state (20 atoms, 192 k-points, spin-polarised): 80 min on 16 vCPUs (Intel Xeon).", "r²SCAN+U single point with Berry-phase polarisation, 61 runs (20 atoms, 245 k-points, spin-polarised): 30 s to 3.4 min each on 16 vCPUs, summing to 1.8 h.", "HSE06 single point (20 atoms, 36 k-points, spin-polarised): 16 min on 16 vCPUs (AMD EPYC).", "HSE06 DFPT permittivity and Born charges with their ground state (20 atoms, 36 k-points, further k-points of its own for the field's response, spin-polarised): 53 min on 32 vCPUs (Intel Xeon).", "Together these used 83 vCPU-hours."]}}